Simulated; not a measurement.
{"formula": "Cs3Cm(PO4)2", "space_group": "P-3m1", "property": "relaxed structure and formation energy", "method": {"name": "r²SCAN", "program": "dft", "known_error": "On compounds of Pa to Cm in our tests, with or without rVV10, it missed over 50 measured formation enthalpies by 0.07 to 0.08 eV per atom and 147 volumes by 2.2% on average."}, "notes": ["DFT took every step of the relaxation. No distortion of lower symmetry was looked for, except any that an order of spins or orbitals brings, so the crystal may be unstable against one.", "The values with spin–orbit coupling rest on a further run, with no atom moved and the spins started along c. All the others leave it out. With Pa to Cm we haven't tested the coupling's effect on the formation energy against measurement, and it can differ much between functionals and between programs.", "The hull is built from a list of measured and predicted phases of these elements, in the same method. Most of those were relaxed by a learned potential and then loosely by DFT, which in a few left the potential's cell as it was.", "In our tests the cohesive energies of Th to Cm missed by up to 1 eV per atom.", "The density takes Cm's mass number as 247.", "A label such as Cs1 counts that element's sites, in the structure's order.", "Nearly all the compounds of Cm from which the hull is built are copies of like elements' compounds, so a missing competing phase is likelier than usual.", "Curium has no stable isotope, so this crystal is radioactive.", "Its gap is called direct or indirect in the zone of the magnetic cell, which is twice as large as the crystal's primitive cell and folds its bands.", "The gap in r²SCAN is typically 20 to 30% too narrow, by our tests.", "With spin–orbit coupling a gap in r²SCAN is usually too narrow, so it needn't be nearer the real one than the gap without.", "r²SCAN can choose the wrong magnetic order, or give one to a crystal that really has none."], "caution": "Some of these results are doubtful; see the notes after them.", "values": {"formation_energy_eV_per_atom": -2.717, "energy_above_hull_meV_per_atom": 0, "cohesive_energy_eV_per_atom": 5.24, "band_gap_eV": 4.25, "gap_is_direct": true, "least_direct_gap_eV": 4.25, "density_g_per_cm3": 5.39, "volume_Å3_per_atom": 18.38, "magnetic_order": "antiferromagnetic", "kind_of_order_is_decided_in_this_method": false, "net_moment_μB_per_formula_unit": 0.0, "formation_energy_with_spin_orbit_eV_per_atom": -2.711, "band_gap_with_spin_orbit_eV": 3.73, "dimensions_of_bonding": 3, "is_polar": false, "nearest_neighbours_Å": {"P–O": 1.52, "Cm–O": 2.34, "Cs–O": 2.92}, "neighbours": {"Cs1": "12 O (6 at 3.51 and 6 at 3.54 Å)", "Cs2": "7 O (1 at 2.92 and 6 at 3.10 Å) [3 more O at 3.56 Å]", "Cm": "6 O at 2.34 Å [CmO₆ octahedron]", "P": "4 O (1 at 1.52 and 3 at 1.55 Å)", "O1": "1 P at 1.52 Å and 7 Cs (1 at 2.92, 3 at 3.51 and 3 at 3.56 Å)", "O2": "1 P at 1.55 Å, 1 Cm at 2.34 Å and 3 Cs (2 at 3.10 and 1 at 3.54 Å)"}, "shortest_distances_of_other_pairs_Å": {"Cs–P": 3.42, "Cs–Cs": 3.94}, "lowest_mixture_of_other_formulas": [{"formula": "Cs3PO4", "space_group": "Pnma", "share_of_atoms": 0.571, "formation_energy_eV_per_atom": -2.348, "structure_is_from": "the Materials Project"}, {"formula": "CmPO4", "space_group": "P2_1/c", "share_of_atoms": 0.429, "formation_energy_eV_per_atom": -3.157, "structure_is_by_analogy": true}], "energy_above_that_mixture_meV_per_atom": -22}, "structure": {"cell": {"a": 5.875, "c": 8.607}, "sites": [["Cs", "1a", 0, 0, 0], ["Cs", "2d", "1/3", "2/3", 0.2323], ["Cm", "1b", 0, 0, 0.5], ["P", "2d", "1/3", "2/3", 0.7159], ["O", "2d", "1/3", "2/3", 0.8929], ["O", "6i", 0.1896, 0.8104, 0.6546]], "relaxed_in": "r²SCAN", "before_relaxation": {"source": "a guess, made by putting other elements into another crystal's structure, with its cell estimated from like compounds, by learned potentials and a fit to DFT's volumes", "space_group": "P-3m1", "cell": {"a": 5.88, "c": 8.706}, "sites": [["Cs", "1a", 0, 0, 0], ["Cs", "2d", "1/3", "2/3", 0.229], ["Cm", "1b", 0, 0, 0.5], ["P", "2d", "1/3", "2/3", 0.7153], ["O", "2d", "1/3", "2/3", 0.8908], ["O", "6i", 0.1896, 0.8104, 0.6545]]}}, "notes_on_the_results": {"notes": ["The lowest orders that were compared lie within 1 meV per magnetic atom of each other, so in this method the crystal would order only below about 10 K, if at all, unless other pairs of spins couple more strongly.", "Through its 6 O, Cm shares corners with 6 P. Through its 4 O, P shares corners with 3 Cm. That count leaves out Cs.", "The formation energy is relative to bcc Cs, antiferromagnetic distorted double hcp Cm, black P (measured enthalpies usually start from red P or else from white P, which lies higher) and O₂ molecules.", "Another structure of this formula, one built by analogy with a form of Cs₃GdP₂O₈, in space group P2_1, lies 1 meV per atom above the crystal, which counts as a tie, and its volume is about 8% larger.", "The relaxed crystal is itself among the listed phases, one built by analogy with a form of Cs₃NdP₂O₈.", "The magnetic order is undecided, since the lowest states are too close to rank with confidence.", "The gap depends on the order: in r²SCAN and on the same k-points, another state, with a net moment of 7.0 μB per formula unit, has a gap that is 0.08 eV narrower."]}, "run_times": {"relaxation_and_ground_state": ["r²SCAN single point, 4 runs (spin-polarised): from 21 s (14 atoms, 36 k-points) to 55 s (28 atoms, 32 k-points, light settings) on 4 vCPUs (Intel Xeon), summing to 2.4 min.", "r²SCAN single point, 5 runs (spin-polarised): from 20 s (14 atoms, 240 k-points) to 1.7 min (28 atoms, 144 k-points) on 16 vCPUs (Intel Xeon), summing to 3.4 min.", "r²SCAN relaxation (14 atoms, 36 k-points, spin-polarised, 7 steps): 43 s on 16 vCPUs (Intel Xeon).", "r²SCAN single point with band energies, 3 runs (28 atoms, spin-polarised): from 36 s (16 k-points, bands at 13 k-points) to 3.5 min (144 k-points, bands at 64 k-points) on 16 vCPUs (Intel Xeon), summing to 7.1 min.", "r²SCAN+SOC single point with band energies, 2 runs (28 atoms, 16 k-points): 6.0 min (bands at 13 k-points) and 33 min (with a search for the band edges over many further k-points) on 16 vCPUs (Intel Xeon).", "Together these used 14 vCPU-hours."]}}